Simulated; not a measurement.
{"formula": "C32H30N4O10", "space_group": "P-1", "property": "refractive index and optical absorption", "method": {"name": "r²SCAN+rVV10 by independent particles, moved to HSE06's gap, without excitons, local fields, phonons or spin–orbit coupling", "program": "dft", "known_error": "In our tests on three crystals of molecules or rare-gas atoms the refractive index was 6 to 9% too high, partly because their relaxed cells are denser than the measured ones."}, "notes": ["Local fields, which are strong in a molecule or a molecular ion, would lower the index most along its bonds, and can halve the birefringence, though they hardly changed a carbonate's.", "The onsets rest on HSE06's gap, which is too narrow in such crystals, and leave out excitons, which lower a real edge and so take back much of that error, or reverse it. In our two tests, that gap lay 0.3 and 0.4 eV above the measured edge of absorption.", "Coordinates of k are in the reciprocal axes of the conventional cell.", "The remaining notes are on the crystal's structure and ground state.", "In a crystal of molecules, the gap in r²SCAN+rVV10 was typically 35 to 45% narrower than by G₀W₀ in our tests."], "structure": {"cell": {"a": 7.692, "b": 9.747, "c": 10.537, "alpha": 82.74, "beta": 67.11, "gamma": 73.21}, "sites": [["C", "2i", -0.0001, 0.3167, 0.412], ["C", "2i", 0.0502, 0.7532, 0.3544], ["C", "2i", 0.096, 0.1189, 0.5989], ["C", "2i", 0.1017, 0.6543, 0.4476], ["C", "2i", 0.1159, 0.7135, 0.9718], ["C", "2i", 0.1595, 0.0159, 0.6912], ["C", "2i", 0.1831, 0.0962, 0.4548], ["C", "2i", 0.2414, 0.5676, 0.9902], ["C", "2i", 0.3017, 0.8939, 0.6423], ["C", "2i", 0.3265, 0.963, 0.4035], ["C", "2i", 0.386, 0.8637, 0.4988], ["C", "2i", 0.397, 0.2886, 0.6922], ["C", "2i", 0.4352, 0.5752, 0.9927], ["C", "2i", 0.4532, 0.3578, 0.141], ["C", "2i", 0.4682, 0.1857, 0.7781], ["C", "2i", 0.471, 0.2643, 0.5531], ["H", "2i", 0.029, 0.6055, 0.6658], ["H", "2i", 0.0941, 0.0374, 0.8006], ["H", "2i", 0.1099, 0.186, 0.0726], ["H", "2i", 0.1205, 0.7351, 0.2443], ["H", "2i", 0.1567, 0.5201, 0.0859], ["H", "2i", 0.2147, 0.5557, 0.4133], ["H", "2i", 0.2195, 0.9642, 0.0392], ["H", "2i", 0.266, 0.4979, 0.9084], ["H", "2i", 0.2865, 0.386, 0.7358], ["H", "2i", 0.3537, 0.816, 0.711], ["H", "2i", 0.3013, 0.0133, 0.138], ["H", "2i", 0.2917, 0.224, 0.2164], ["H", "2i", 0.4147, 0.2016, 0.8883], ["H", "2i", 0.4104, 0.6405, 0.078], ["H", "2i", 0.4224, 0.3404, 0.4814], ["O", "2i", 0.0223, 0.29, 0.0698], ["O", "2i", 0.141, 0.8245, 0.996], ["O", "2i", 0.25, 0.0449, 0.0632], ["O", "2i", 0.3791, 0.2598, 0.1232], ["O", "2i", 0.4333, 0.3968, 0.2528], ["N", "2i", 0.1372, 0.1972, 0.3644], ["N", "2i", 0.398, 0.9362, 0.2676]], "relaxed_in": "r²SCAN+rVV10", "starting_structure": "a measured one from the Crystallography Open Database"}, "values": {"refractive_index_at_long_wavelengths": 1.8, "electronic_permittivity": 3.26, "refractive_index_at_589_nm": 1.88, "refractive_index_at_589_nm_by_polarisation": {"at 27° from a": 1.57, "at 17° from c": 1.91, "at 43° from b": 2.11}, "birefringence_at_long_wavelengths": 0.434, "birefringence_at_589_nm": 0.531, "abbe_number": 14, "onset_of_direct_absorption_at_1_per_μm_eV": 3.79, "onset_above_band_gap_eV": 0.09, "onset_of_direct_absorption_at_10_per_μm_eV": 4.09, "direct_absorption_at_589_nm_per_μm": 0, "efficiency_of_an_ideal_solar_cell_0.5_μm_thick_by_direct_absorption_percent": 0.3}, "ground_state": {"method": "r²SCAN+rVV10", "program": "dft", "energy_above_hull_meV_per_atom": 170, "magnetic_order": "none"}, "notes_on_the_results": {"notes": ["Every transition is moved up by 0.67 eV, which makes the least direct gap 3.79 eV, as in HSE06. The band gap in HSE06 is 3.70 eV, and without phonons nothing is absorbed between the two.", "The transition across r²SCAN+rVV10's least direct gap, at a point near k = (0.26, −0.26, 0.18), is weak: its Kane energy 2|p|²/m is 0.12 eV, as a mean over polarisations. The first transition at that point whose mean Kane energy is 1 eV or more lies 0.50 eV higher.", "Some polarisation reaches 1 per μm at 3.79 eV, and at 4.07 eV all of them do, a spread of 0.28 eV. The first polarisation lies at 11° from c and the last at 32° from b, 84° apart.", "Up to 11 eV, the mean ε₂, smoothed by 0.1 eV, has 5 peaks, of which the lowest in energy and the most prominent are 6.4 at 4.3 eV, 2.1 at 5.4 eV, 2.0 at 5.9 eV and 2.5 at 7.8 eV.", "The remaining notes are on the crystal's structure and ground state.", "Its volume ends 7% smaller than in the measured structure from which it began. The calculation leaves out thermal and zero-point expansion."]}, "run_times": {"this_property": ["HSE06 single point with band energies (76 atoms, 12 k-points, bands at 7 k-points): 67 s on 32 vCPUs (Intel Xeon).", "r²SCAN+rVV10 single point with independent-particle optics (76 atoms, 32 k-points, 294 bands, k·p interpolation between the k-points): 59 s on 16 vCPUs (AMD EPYC).", "r²SCAN+rVV10 single point with independent-particle optics (76 atoms, 32 k-points, 1 k-point for the optics, 104 empty bands): 37 s on 16 vCPUs (AMD EPYC).", "Together these used 61 vCPU-minutes."]}}